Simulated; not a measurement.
{"formula": "YOS", "space_group": "Cmce", "property": "relaxed structure and formation energy", "method": {"name": "r²SCAN", "program": "dft", "known_error": "On oxides and halides in our tests, it missed measured formation enthalpies by 0.07 eV per atom and volumes by 1% on average. Its competing phases and elements may have used any of our builds. Put on one zero, their energies agreed within 0.13 meV per atom in nine of ten, but about one magnetic run in fifty ended in another state."}, "notes": ["A learned potential took the relaxation's first steps, and DFT finished it. No distortion of lower symmetry was looked for, except any that an order of spins or orbitals brings, so the crystal may be unstable against one.", "The hull is built from a list of measured and predicted phases of these elements, in the same method. Most of those were relaxed by a learned potential and then loosely by DFT, which in a few left the potential's cell as it was.", "In our tests the cohesive energies of 22 transition metals missed by 0.4 eV per atom on average, and a compound carries its elements' errors in proportion.", "The formation energy is relative to hcp Y (ferromagnetic in r²SCAN, unlike the real metal; the moments lower that metal by about 40 meV per Y atom), O₂ molecules and orthorhombic S₈.", "Our list of phases has no other structure of this formula, so none was compared.", "The gap in r²SCAN is typically 20 to 30% too narrow, by our tests."], "structure": {"cell": {"a": 12.416, "b": 5.668, "c": 5.659}, "sites": [["Y", "8d", 0.1644, 0, 0], ["O", "8e", 0.25, 0.2421, 0.25], ["S", "8f", 0, 0.1301, 0.6307]], "relaxed_in": "r²SCAN", "before_relaxation": {"source": "a calculated one from the Alexandria database", "space_group": "Cmce", "cell": {"a": 12.527, "b": 5.696, "c": 5.688}, "sites": [["Y", "8d", 0.164, 0, 0], ["O", "8e", 0.25, 0.2428, 0.25], ["S", "8f", 0, 0.1303, 0.6309]]}}, "values": {"formation_energy_eV_per_atom": -2.892, "energy_above_hull_meV_per_atom": 38, "cohesive_energy_eV_per_atom": 6.2, "band_gap_eV": 1.53, "gap_is_direct": false, "least_direct_gap_eV": 2.41, "density_g_per_cm3": 4.57, "volume_Å3_per_atom": 16.59, "magnetic_order": "none", "dimensions_of_bonding": 3, "is_polar": false, "nearest_neighbours_Å": {"S–S": 2.09, "Y–O": 2.24}, "neighbours": {"Y": "4 O (2 at 2.24 and 2 at 2.30 Å) and 4 S (2 at 3.01 and 2 at 3.02 Å)", "O": "4 Y (2 at 2.24 and 2 at 2.30 Å)", "S": "1 S at 2.09 Å and 4 Y (2 at 3.01 and 2 at 3.02 Å)"}, "shortest_distances_of_other_pairs_Å": {"Y–Y": 3.54}, "lowest_mixture_of_other_formulas": [{"formula": "Y2O2S", "space_group": "P-3m1", "share_of_atoms": 0.833, "formation_energy_eV_per_atom": -3.516, "structure_is_from": "the Materials Project"}, {"formula": "S", "share_of_atoms": 0.167}], "energy_above_that_mixture_meV_per_atom": 38}, "notes_on_the_results": {"notes": ["Through its 4 O and 4 S, Y shares a face with 1 Y, edges with 8 Y, and corners with 4 Y.", "The relaxed crystal is itself among the listed phases, one built by analogy.", "No moments survive from a start with parallel spins.", "The band gap is indirect, from the zone-boundary point k = (1, 0, 0) to a point near k = (1, 0.25, 0.27). The least direct gap lies at a point near k = (1, 0.19, 0.19). Here k is in the reciprocal axes of the conventional cell."]}, "run_times": {"relaxation_and_ground_state": ["The learned potential PET-MAD, first guess at the structure, which DFT may not use (12 atoms): 12 s on 4 vCPUs (Intel Xeon).", "r²SCAN single point, 2 runs (12 atoms): 12 s (48 k-points, spin-polarised) and 21 s (200 k-points) on 4 vCPUs (AMD EPYC).", "r²SCAN relaxation (12 atoms, 48 k-points, 5 steps): 11 s on 4 vCPUs (AMD EPYC).", "r²SCAN single point with band energies, 5 runs (12 atoms, 48 k-points): from 7 s (bands at 15 k-points) to 10 s (bands at 59 k-points) on 4 vCPUs (AMD EPYC), summing to 42 s.", "Together these used 6.5 vCPU-minutes."]}}